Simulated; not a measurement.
{"formula": "MgHf3N4", "space_group": "Pm-3m", "property": "plasma frequency and Fermi velocity", "method": {"name": "r²SCAN", "program": "The DFT code and BoltzTraP2 26.3.1", "known_error": "In our tests on 28 metals, its plasma frequencies missed the measured ones by 13% in the median and were mostly too high, most of all in the magnets Fe and FeSn, at 1.7 and 2.6 times the measured."}, "notes": ["BoltzTraP2 interpolated the bands from 110 irreducible k-points. The sums over the Fermi surface are at 300 K, without spin–orbit coupling. The plasma frequency is Drude's, unscreened. All electrons are taken to have one mean free path λ, which isn't calculated. Correlations that make electrons heavier are left out."], "structure": {"cell": {"a": 4.486}, "sites": [["Mg", "1a", 0, 0, 0], ["Hf", "3c", 0, 0.5, 0.5], ["N", "1b", 0.5, 0.5, 0.5], ["N", "3d", 0.5, 0, 0]], "relaxed_in": "r²SCAN", "starting_structure": "a calculated one from the Alexandria database"}, "values": {"plasma_frequency_eV": 6.71, "rms_fermi_velocity_1e5_m_per_s": 11.7, "resistivity_times_mean_free_path_1e-16_ohm_m2": 12.8}, "ground_state": {"method": "r²SCAN", "program": "dft", "energy_above_hull_meV_per_atom": 0, "magnetic_order": "none"}, "run_times": {"this_property": ["r²SCAN single point with band energies, 2 runs (8 atoms, 500 k-points): 8 s (bands at 44 k-points) and 10 s (bands at 110 k-points) on 4 vCPUs (AMD EPYC).", "r²SCAN single point with band energies (8 atoms, 500 k-points, bands at 320 k-points): 16 s on 16 vCPUs (Intel Xeon).", "BoltzTraP2, band interpolation and Boltzmann transport, 2 runs (8 atoms, 3 bands): 8 s (44 irreducible k-points) and 8 s (110 irreducible k-points) on 4 vCPUs (AMD EPYC).", "Together these used 6.5 vCPU-minutes."]}}